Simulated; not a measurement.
{"material": "amorphous SiO₂/largely crystalline HfO₂ with an oxide layer of Sc, at 3.6×10¹⁴ cations/cm²", "family": "thinner and thicker dipole layers between amorphous silica and largely crystalline hafnia", "design": {"dopant": "Sc", "codopant": null, "share": 50, "cations": 4}, "added_cations_1e14_per_cm2": {"Sc": 3.63}, "method": "Learned potentials made this structure. NEP89 quenched the two films, and PET-MAD relaxed them, and then, with every mass set to 25 u, melted the middle of the stack at 5000 K, held it at 3200 K for 4.5 ps, cooled it to 1400 K in 9 ps and then to 100 K, and relaxed it. r²SCAN at 500 eV (PAW, Γ point, dipole correction) then relaxed it for up to 12 steps, towards 0.12 eV/Å. Atoms tagged 0 stayed where the potentials put them, and those tagged 2 moved as one body. The undoped stacks' and crystalline oxides' values were calculated beforehand in the DFT code, with the same PAW files. A threshold shift is the vacuum step of a blank, which is the same stack with a layer of HfO₂, less this stack's. The blank's layer has as many cations as this one. What HSE06 adds to the blank is taken from a blank with eight. No cell was tested for whether bonds still join the silica to the hafnia.", "check_against_measurements": "At this dose the method failed its check. With La, Al and Y, mean shifts from the blank were 0.165 V off, where predicting no shift gives 0.166, though the three came out in the measured order. From the stack with no layer, which wasn't the check's zero, they were 0.05 V off. The measured values were interpolated or scaled from other doses, and the other elements and quantities are unchecked at this one. Measured with Sc alone, in other stacks: −0.05 V for a whole film of its oxide, with fixed charge taken out (Adachi et al., ECS Transactions 11(4), 157, 2007).", "limits": "There is no silicon channel, gate metal or fixed charge, and the layer was put at the interface by hand. The potentials have no explicit long-range electrostatics. PET-MAD's energies favour large dipoles more than r²SCAN's do, so it probably exaggerates differences between layers. The slab's free faces can set its gap. The melt's height is fixed by an assumed volume for each oxide, which the added thickness mostly repeats.", "note": "This is one small glass. Its step scatters from glass to glass by 0.6 to 1.2 V, depending on the layer, so only the mean of many is a prediction. A state's shares are as the DFT code divides it among the atoms, and another division would give other shares.", "zero_of_the_shifts": "The blank only adds HfO₂ to HfO₂, which should shift nothing, yet its vacuum step lies 0.21 ± 0.05 V from that of the stack with no layer, for an unknown cause. So the zero of these shifts is unsure by about that much, and those from the blank were mostly more negative than the measured ones. This layer's mean shift is negative from the blank and positive from the stack with no layer, so the calculation doesn't show which way it moves a threshold.", "threshold_shift_of_all_cells_V": {"mean": -0.007, "standard_error": 0.067, "cells": 128, "mean_from_the_stack_with_no_layer": 0.206}, "r2SCAN": {"vacuum_step_hafnia_less_silica_eV": -1.897, "slab_gap_eV": 3.718, "highest_filled_state_shares": {"O": 0.93, "Si": 0.0, "Hf": 0.02, "Sc": 0.05}, "lowest_empty_state_shares": {"O": 0.39, "Si": 0.0, "Hf": 0.6, "Sc": 0.0}, "threshold_shift_V": 0.054, "largest_force_left_eV_per_angstrom": 0.1, "dopants": {"Sc": {"effective_coordination_number": 4.55, "oxygen_bond_angstrom": 2.05, "share_of_its_oxygens_on_Si": 0.29, "share_of_its_oxygens_on_Hf": 0.76}}, "Si_O_Si_bridges": 44, "oxygens_on_one_Si": 8, "O_O_bonds": 0}, "structure_from_the_learned_potentials": {"cell_angstrom": [10.5, 10.5, 28.0], "elements": "O Si O Si O O O Si Si Si Si O O O O O O O Si O O O O O O O O Si Si O O O Si Si Si Si O O O O O Si O Si Si O O Si O O O Si Si Si O O Si O O O O O O O O O O Si Si O O Si O O O Hf Hf O O O O Hf Hf O O Hf O O O Hf Hf O Hf O O O O O O Hf Hf Hf O Hf Hf O O O O O O O O O Hf Hf Hf O O O O Hf Hf O O O Hf O O Hf O Hf Hf O Hf O O O O Hf O O O O Sc Sc O O O Sc O O Sc O", "tags": "0001110010001000011100110010001011000011000011100001111111001111101111101221112211222212211111211122221112111111111222212222221111212121221222221111111111", "positions_angstrom": [[5.39, 8.342, 6.05], [2.246, 3.444, 6.134], [2.34, 6.485, 8.118], [3.597, 8.988, 11.124], [9.036, 5.191, 10.897], [6.726, 7.816, 15.134], [1.194, 2.421, 5.417], [0.856, 8.887, 6.633], [7.729, 4.374, 10.362], [4.861, 2.137, 6.749], [2.404, 6.354, 6.489], [0.125, 1.775, 7.742], [9.504, 9.62, 10.734], [1.341, 10.381, 6.195], [5.27, 7.155, 8.366], [6.27, 3.005, 6.761], [5.158, 4.375, 8.609], [3.23, 3.727, 10.066], [2.077, 1.1, 11.229], [5.704, 5.937, 13.638], [3.773, 2.955, 5.842], [7.704, 4.504, 8.644], [9.358, 10.269, 16.606], [3.787, 4.884, 12.288], [3.962, 6.274, 6.12], [1.108, 8.76, 8.23], [2.53, 8.033, 10.305], [6.443, 4.4, 7.613], [5.823, 9.786, 6.664], [7.312, 9.922, 6.075], [7.216, 0.336, 10.389], [1.628, 7.661, 5.894], [5.41, 4.716, 12.64], [6.835, 1.696, 11.158], [0.986, 2.712, 8.722], [5.941, 8.342, 9.222], [6.418, 5.698, 6.621], [5.719, 9.681, 8.293], [3.333, 0.097, 10.919], [0.486, 8.063, 12.288], [4.353, 1.982, 8.3], [0.433, 1.247, 6.238], [5.031, 0.62, 6.19], [8.786, 10.09, 6.628], [10.361, 9.536, 12.116], [5.066, 8.564, 10.571], [3.408, 8.636, 12.691], [1.553, 7.498, 9.132], [9.752, 8.802, 6.365], [9.444, 0.815, 5.776], [1.853, 4.984, 5.799], [2.658, 3.955, 11.556], [0.076, 5.165, 10.376], [5.543, 6.76, 15.012], [0.997, 0.209, 11.991], [5.429, 2.364, 10.605], [5.881, 1.867, 14.059], [6.801, 1.42, 12.753], [0.121, 3.906, 9.369], [8.699, 10.322, 8.243], [7.518, 8.336, 9.567], [6.416, 4.835, 11.316], [4.064, 7.396, 15.17], [0.338, 6.619, 9.727], [1.512, 1.681, 9.837], [2.088, 3.343, 7.733], [1.317, 4.906, 11.446], [8.275, 9.801, 9.726], [4.565, 3.101, 9.431], [7.949, 2.808, 10.724], [6.638, 2.142, 15.54], [5.295, 6.881, 6.764], [4.723, 0.769, 14.241], [7.827, 0.602, 22.579], [7.499, 9.352, 20.766], [4.796, 5.784, 18.377], [7.396, 4.034, 16.368], [3.358, 5.59, 16.901], [10.268, 0.607, 22.528], [4.971, 9.358, 20.57], [0.888, 7.59, 18.992], [2.113, 4.06, 17.414], [1.137, 4.102, 21.055], [2.576, 4.101, 22.581], [5.018, 7.607, 22.528], [8.973, 5.852, 22.155], [8.478, 5.568, 17.382], [7.827, 4.102, 22.583], [2.25, 2.352, 20.767], [10.054, 2.2, 18.498], [7.528, 7.518, 16.969], [0.947, 0.638, 18.882], [0.002, 9.384, 15.196], [6.112, 0.879, 18.773], [2.577, 0.601, 22.581], [9.614, 9.884, 13.506], [5.972, 5.809, 16.404], [6.621, 9.39, 17.247], [7.499, 2.353, 20.768], [3.722, 5.851, 22.156], [3.723, 9.35, 22.155], [6.387, 4.104, 21.056], [1.668, 8.141, 14.86], [10.106, 6.115, 18.5], [10.147, 9.434, 18.462], [2.249, 9.352, 20.766], [3.619, 0.538, 18.633], [0.851, 5.822, 16.89], [6.205, 7.323, 18.76], [0.563, 4.142, 18.895], [9.4, 7.685, 15.746], [5.995, 4.02, 18.531], [3.423, 2.478, 16.906], [1.182, 9.217, 17.13], [4.635, 2.363, 18.539], [1.136, 0.602, 21.055], [8.973, 2.353, 22.156], [10.268, 4.107, 22.525], [10.222, 2.359, 20.571], [1.013, 5.612, 14.072], [7.828, 7.602, 22.58], [1.137, 7.602, 21.053], [8.972, 9.352, 22.155], [2.577, 7.601, 22.579], [10.221, 9.361, 20.569], [10.221, 5.861, 20.57], [4.888, 9.411, 18.307], [0.901, 2.38, 17.001], [8.499, 4.523, 14.924], [2.549, 7.521, 16.648], [2.249, 5.851, 20.766], [2.204, 0.652, 17.073], [6.387, 7.602, 21.055], [3.693, 9.584, 16.566], [6.386, 0.602, 21.054], [3.414, 4.09, 18.946], [7.5, 5.851, 20.769], [10.268, 7.607, 22.526], [8.907, 7.852, 18.477], [3.722, 2.351, 22.157], [4.972, 2.358, 20.572], [5.017, 4.106, 22.528], [5.018, 0.604, 22.527], [4.971, 5.861, 20.571], [3.463, 9.762, 14.492], [1.894, 7.028, 13.125], [3.742, 7.674, 18.324], [2.433, 2.447, 12.13], [5.468, 3.382, 13.546], [7.607, 0.693, 17.273], [8.871, 0.558, 18.882], [8.432, 2.702, 17.447], [10.004, 5.819, 15.19], [1.763, 0.253, 15.117]]}, "structure_after_r2SCAN": {"cell_angstrom": [10.5, 10.5, 28.0], "elements": "O Si O Si O O O Si Si Si Si O O O O O O O Si O O O O O O O O Si Si O O O Si Si Si Si O O O O O Si O Si Si O O Si O O O Si Si Si O O Si O O O O O O O O O O Si Si O O Si O O O Hf Hf O O O O Hf Hf O O Hf O O O Hf Hf O Hf O O O O O O Hf Hf Hf O Hf Hf O O O O O O O O O Hf Hf Hf O O O O Hf Hf O O O Hf O O Hf O Hf Hf O Hf O O O O Hf O O O O Sc Sc O O O Sc O O Sc O", "tags": "0001110010001000011100110010001011000011000011100001111111001111101111101221112211222212211111211122221112111111111222212222221111212121221222221111111111", "positions_angstrom": [[5.39, 8.342, 6.05], [2.246, 3.444, 6.134], [2.34, 6.485, 8.118], [3.618, 9.03, 11.057], [9.057, 5.205, 10.893], [6.928, 7.995, 14.842], [1.194, 2.421, 5.417], [0.856, 8.887, 6.633], [7.76, 4.39, 10.338], [4.861, 2.137, 6.749], [2.404, 6.354, 6.489], [0.125, 1.775, 7.742], [9.546, 9.609, 10.654], [1.341, 10.381, 6.195], [5.27, 7.155, 8.366], [6.27, 3.005, 6.761], [5.158, 4.375, 8.609], [3.246, 3.71, 10.058], [2.13, 1.115, 11.192], [5.707, 6.126, 13.458], [3.773, 2.955, 5.842], [7.704, 4.504, 8.644], [9.501, 10.446, 16.348], [3.82, 4.89, 12.253], [3.962, 6.274, 6.12], [1.108, 8.76, 8.23], [2.512, 8.055, 10.316], [6.443, 4.4, 7.613], [5.823, 9.786, 6.664], [7.312, 9.922, 6.075], [7.242, 0.34, 10.411], [1.628, 7.661, 5.894], [5.449, 4.815, 12.577], [6.888, 1.732, 11.133], [0.986, 2.712, 8.722], [5.941, 8.342, 9.222], [6.418, 5.698, 6.621], [5.719, 9.681, 8.293], [3.398, 0.137, 10.842], [0.419, 8.133, 12.397], [4.353, 1.982, 8.3], [0.433, 1.247, 6.238], [5.031, 0.62, 6.19], [8.786, 10.09, 6.628], [10.347, 9.602, 12.053], [5.078, 8.561, 10.562], [3.464, 8.687, 12.616], [1.553, 7.498, 9.132], [9.752, 8.802, 6.365], [9.444, 0.815, 5.776], [1.853, 4.984, 5.799], [2.685, 3.955, 11.546], [0.092, 5.16, 10.376], [5.683, 7.001, 14.808], [1.079, 0.161, 11.901], [5.468, 2.377, 10.596], [5.966, 2.006, 14.017], [6.892, 1.541, 12.737], [0.121, 3.906, 9.369], [8.699, 10.322, 8.243], [7.517, 8.337, 9.566], [6.44, 4.866, 11.252], [4.259, 7.705, 15.068], [0.351, 6.626, 9.748], [1.53, 1.688, 9.822], [2.088, 3.343, 7.733], [1.34, 4.885, 11.418], [8.271, 9.8, 9.712], [4.584, 3.095, 9.428], [7.998, 2.825, 10.678], [6.732, 2.279, 15.489], [5.295, 6.881, 6.764], [4.806, 0.92, 14.168], [8.074, 0.839, 22.286], [7.746, 9.589, 20.473], [5.006, 6.044, 18.122], [7.533, 4.26, 16.187], [3.526, 5.856, 16.698], [10.515, 0.844, 22.235], [5.218, 9.596, 20.276], [1.174, 7.778, 18.662], [2.325, 4.289, 17.132], [1.384, 4.339, 20.762], [2.824, 4.338, 22.288], [5.265, 7.844, 22.235], [9.22, 6.089, 21.862], [8.675, 5.781, 17.112], [8.074, 4.339, 22.29], [2.497, 2.589, 20.474], [10.274, 2.454, 18.212], [7.731, 7.772, 16.684], [1.162, 0.89, 18.595], [0.174, 9.556, 14.96], [6.329, 1.086, 18.517], [2.824, 0.838, 22.288], [9.603, 10.12, 13.385], [6.134, 6.059, 16.186], [6.797, 9.621, 16.956], [7.746, 2.59, 20.474], [3.969, 6.088, 21.863], [3.97, 9.588, 21.861], [6.634, 4.341, 20.763], [1.833, 8.268, 14.746], [10.304, 6.349, 18.225], [10.304, 9.699, 18.197], [2.496, 9.589, 20.473], [3.829, 0.814, 18.382], [1.018, 6.027, 16.637], [6.446, 7.566, 18.5], [0.802, 4.365, 18.619], [9.576, 7.858, 15.527], [6.234, 4.26, 18.236], [3.623, 2.71, 16.617], [1.325, 9.481, 16.895], [4.859, 2.599, 18.239], [1.383, 0.839, 20.762], [9.22, 2.59, 21.863], [10.515, 4.344, 22.232], [10.469, 2.596, 20.278], [1.178, 5.678, 13.958], [8.075, 7.839, 22.287], [1.384, 7.839, 20.76], [9.22, 9.589, 21.862], [2.824, 7.838, 22.286], [10.468, 9.598, 20.276], [10.468, 6.098, 20.276], [5.097, 9.664, 18.056], [1.089, 2.622, 16.695], [8.563, 4.72, 14.681], [2.647, 7.761, 16.576], [2.496, 6.088, 20.473], [2.4, 0.906, 16.807], [6.634, 7.839, 20.762], [3.821, 9.804, 16.411], [6.633, 0.839, 20.761], [3.643, 4.291, 18.663], [7.747, 6.088, 20.476], [10.515, 7.844, 22.232], [9.132, 8.077, 18.215], [3.969, 2.588, 21.864], [5.219, 2.595, 20.279], [5.264, 4.343, 22.234], [5.265, 0.841, 22.234], [5.218, 6.098, 20.278], [3.61, 9.838, 14.357], [1.974, 7.135, 13.031], [3.975, 7.909, 18.151], [2.471, 2.441, 12.12], [5.582, 3.547, 13.567], [7.795, 0.933, 16.998], [9.083, 0.818, 18.618], [8.656, 2.943, 17.177], [10.109, 5.963, 14.984], [1.914, 0.405, 14.875]]}, "run_times": ["melt and quench of 2 cells with the learned potential PET-MAD, 64 runs (154 atoms): 1,883 to 4,346 s each on 4 vCPUs (AMD EPYC, Intel Xeon).", "r²SCAN relaxation, 128 runs (154 atoms): 101 to 874 s each on 16 vCPUs (AMD EPYC, Intel Xeon).", "HSE06 single point, 4 runs (154 atoms): 328 to 434 s each on 16 vCPUs (AMD EPYC)."]}